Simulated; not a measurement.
{"formula": "Cs2CeCl6", "space_group": "Fm-3m", "property": "effective masses", "method": {"name": "r²SCAN+rVV10 without spin–orbit coupling or phonons, as the bare bands' conductivity masses, averaged over each edge's carriers at 300 K", "program": "The DFT code and BoltzTraP2 26.3.1"}, "notes": ["The distance to the next band is the least at one k-point, among the states within 0.1 eV of the edge.", "A density-of-states mass gives the effective density of states at 300 K, and can lie under the conductivity mass where a band isn't parabolic.", "Spin–orbit coupling splits a degenerate valence top, and in our tests on nine cubic crystals made the holes' density-of-states mass 1.8 times lighter.", "Values are capped at 50 mₑ. A heavier mass is only rough, and the interpolation's noise can make it far too light.", "The remaining notes are on the crystal's structure and ground state.", "The gap of a halide in r²SCAN+rVV10 is typically 25 to 35% too narrow, by our tests."], "caution": "Some of these results are doubtful; see the notes after them.", "values": {"electron_mass_mₑ": "over 50", "electron_density_of_states_mass_mₑ": 40, "effective_density_of_conduction_states_at_300_K_per_cm3": 6.3e+21, "conduction_bottom_at": "Γ", "distance_to_the_next_conduction_band_eV": 0.2, "hole_mass_mₑ": 2.5, "hole_density_of_states_mass_mₑ": 9.6, "effective_density_of_valence_states_at_300_K_per_cm3": 7.5e+20, "valence_top_at": "Γ", "distance_to_the_next_valence_band_eV": 0.0}, "structure": {"cell": {"a": 10.497}, "sites": [["Cs", "8c", 0.25, 0.25, 0.25], ["Ce", "4a", 0, 0, 0], ["Cl", "24e", 0.2493, 0, 0]], "relaxed_in": "r²SCAN+rVV10", "starting_structure": "a calculated one from the Alexandria database"}, "ground_state": {"method": "r²SCAN+rVV10", "program": "dft", "energy_above_hull_meV_per_atom": 8, "magnetic_order": "none"}, "notes_on_the_results": {"notes": ["Electrons, whose edge lies at Γ: 24000 mₑ in all directions. Their density-of-states mass, with all bands and valleys, is 40.0 mₑ. At the edge's own wavevector, the next band lies 0.22 eV higher. Among the states within 0.1 eV of the edge, that vertical distance falls to about 0.20 eV.", "Three bands meet at the valence top, to within 5 meV.", "With spin–orbit coupling the conduction bottom is at X, so the electrons' masses may differ from these.", "The conduction band may be cerium's 4f, which r²SCAN misplaces.", "The remaining notes are on the crystal's structure and ground state.", "The crystal lies 8 meV per atom above another structure of this formula, one from the Materials Project in space group P-3m1."], "on_the_method": {"known_error": "We have no test on bands as narrow as its electrons', whose masses depend strongly on the functional, and whose real carriers often hop as small polarons."}}, "run_times": {"this_property": ["r²SCAN+rVV10 single point with band energies, 3 runs (9 atoms, 3×3×3 k-mesh): from 10 s (bands at 2 k-points) to 13 s (bands at 3 k-points) on 4 vCPUs (Intel Xeon), summing to 36 s.", "r²SCAN+rVV10 single point with band energies, 4 runs (9 atoms, 3×3×3 k-mesh): from 10 s (bands at 84 k-points) to 29 s (bands at 320 k-points) on 16 vCPUs (Intel Xeon), summing to 65 s.", "BoltzTraP2, band interpolation and Boltzmann transport (9 atoms, 13 bands, 215 irreducible k-points): 16 s on 4 vCPUs (AMD EPYC).", "Together these used 21 vCPU-minutes."]}}